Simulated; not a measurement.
{"formula": "SrThBr6", "space_group": "Pmma", "property": "point defect", "of": {"defect": "Br vacancy", "site": ["Br", "2f", 0.25, 0.5, 0.0487]}, "method": {"name": "HSE06 supercell at one k-point, with the atoms held where r²SCAN+rVV10 left them after a search in PBEsol, and corrected for its size", "program": "VASP 6.6.1, with our DFT code for the band gap and the permittivities, and pydefect 0.10.1 for the correction", "known_error": "Seven anion vacancies' levels were 0.5 eV from measured ones on average."}, "notes": ["The remaining notes are on the crystal's structure and ground state.", "The gap of a halide in r²SCAN+rVV10 is typically 25 to 35% too narrow, by our tests.", "With spin–orbit coupling a gap in r²SCAN+rVV10 is usually too narrow, so it needn't be nearer the real one than the gap without."], "caution": "Some of these results are doubtful; see the notes after them.", "structure": {"cell": {"a": 9.215, "b": 4.387, "c": 11.785}, "sites": [["Sr", "2e", 0.25, 0, 0.2379], ["Th", "2f", 0.25, 0.5, 0.7657], ["Br", "2e", 0.25, 0, 0.592], ["Br", "2f", 0.25, 0.5, 0.0487], ["Br", "4i", 0.0672, 0, 0.8638], ["Br", "4j", 0.0491, 0.5, 0.3483]], "relaxed_in": "r²SCAN+rVV10", "starting_structure": "a calculated one from the Materials Project"}, "values": {"host_band_gap_eV": 3.81, "stable_charges": [1, 0], "further_charges_may_be_stable": true, "transition_levels": [{"charges": "+1/0", "above_valence_band_eV": null, "below_conduction_band_eV": null}]}, "ground_state": {"method": "r²SCAN+rVV10", "program": "our DFT code", "energy_above_hull_meV_per_atom": 32, "magnetic_order": "none"}, "notes_on_the_results": {"notes": ["Charges from +1 to −1 were calculated, in a supercell of 48 atoms whose images lie 10.2 Å apart. There, at one mean-value k-point, away from Γ, VASP relaxed seven defect structures with PBEsol, and then, with r²SCAN+rVV10, the best at each charge that the defect held. A relaxation stops, often at its first step in the second functional, once it is predicted to gain under 4 meV more in the first or 8 meV in the second, and that gain is counted. One that runs out of steps may have up to 50 meV left. The size correction (after Kumagai and Oba) uses a static permittivity of 6.8 to 12.5 by axis. Of three sites it is on the one that is lowest at a charge of +1, by 0.38 and 0.68 eV in PBEsol. Its other charges were started only there, and on another site its levels may differ. Of the four sites that Br has, only three were calculated.", "VASP then ran HSE06 on three of the defect's structures and on the perfect cell, with the atoms held. Those are the states that were stable in r²SCAN or might become so, and the hybrid hasn't tested any other charge. The valence-band top is the perfect cell's highest level, moved by r²SCAN's step from its k-point to the true top, and the gap of 3.8 eV is HSE06's by our DFT code. These values leave out spin–orbit coupling, which narrows the ground state's gap by 0.17 eV.", "As the Fermi level rises through the gap, the defect's charge goes from +1 to 0. (+1/0) isn't settled: at a charge of 0, the study in r²SCAN, with self-interaction taken out, traps its electron, and the hybrid binds it less than that study does, and by under 0.6 eV if at all, on a structure from that study. It isn't known whether the defect can turn negative.", "Counting from the valence-band top, the study from r²SCAN+rVV10's energies, in the same gap, has (+1/0) at 3.13 eV. That study's energy at a charge of 0 isn't plain r²SCAN's, whose self-interaction tends to spread a carrier. The trapped electron's energy is taken from its orbital, as calculated in the same structure without that carrier.", "At a charge of +1, its 2 nearest Sr (at first 3.13 Å away) move about 0.3 Å outwards, its nearest Th (at first 3.34 Å away) moves about 0.5 Å outwards, and its 8 nearest Br (at first 3.52 to 3.80 Å away) move about 0.1 Å inwards.", "With self-interaction taken out, the study in r²SCAN traps an electron 0.69 eV from the conduction-band bottom, at a charge of 0. Methods can differ by half an eV or more on such a carrier, even on one structure.", "Much of the conduction-band bottom lies on Th, whose 5f levels r²SCAN+rVV10 misplaces, so the defect's levels are less sure than usual.", "These further numbers aren't settled. A state at a charge of 0 isn't counted, since a carrier is bound less than in r²SCAN with its self-interaction taken out. If it is counted, then by HSE06's own states, at +1 and 0, (+1/0) lies 0.26 eV below the conduction-band bottom.", "No starting structure put a second electron into the first one's distortion, so a state with two may lie lower than any here, which would deepen its level or add one.", "HSE06 often makes so wide a gap too narrow, by a few tenths of an eV or, in the widest, by over 2 eV, so levels may lie further from one edge or both than is given, and one just inside the true gap may be missed."]}, "run_times": {"this_property": ["Our DFT code, r²SCAN single point, 2 runs (16 atoms): 13 s (24 k-points) and 20 s (84 k-points) on 4 vCPUs (AMD EPYC).", "Our DFT code, r²SCAN single point with band energies (16 atoms, 24 k-points, bands at 55 k-points): 13 s on 16 vCPUs (AMD EPYC).", "Our DFT code, r²SCAN single point with band energies (16 atoms, 24 k-points, bands at 14 k-points): 16 s on 4 vCPUs (AMD EPYC).", "Our DFT code, HSE06 single point with band energies (16 atoms, 30 k-points, bands at 1 k-point): 41 s on 32 vCPUs (AMD EPYC).", "Our DFT code, r²SCAN single point with band energies (16 atoms, 48 k-points, bands at 4 k-points): 24 s on 4 vCPUs (Intel Xeon).", "Our DFT code, r²SCAN DFPT Γ-point phonons, permittivity and Born charges with their ground state (16 atoms, 36 k-points, further k-points of its own for the field's response): 66 s on 16 vCPUs (Intel Xeon).", "pydefect, finite-size charge corrections, 10 runs: 2 to 3 s each on 4 vCPUs, summing to 24 s.", "Its runs, timed or not, include those on the perfect crystal, and the semilocal search for the defect's structures."]}}